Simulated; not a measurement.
{"formula": "Mg3(SO4)2(OH)2", "space_group": "P4_32_12", "property": "orbital make-up of the electronic states", "method": {"name": "r²SCAN, with Löwdin's projections of the states", "program": "our DFT code", "known_error": "In our tests on 61 crystals, our DFT code and VASP agreed within 0.05 eV on a centre and 1 point on a share nine times in ten, but another choice of orbitals often changes a share by 10 to 60% of itself, and typically moves a centre by 0.1 eV, or by 0.3 for an early metal's d and 0.7 for a metal's p."}, "notes": ["Our DFT code projects the states on free atoms' orbitals, made orthogonal by Löwdin's method, and our own script averages over energy, so counts and shares are approximate.", "A shell's centre is the mean energy of the middle 80% of its filled states, over all its element's atoms, and its marks are the means around their 10% and 90% points. Its count includes its share of the bonds, so a formally empty shell has one too.", "What a shell has below the lowest energy that is counted, as in the 2s bands of N, O and F, is left out, so its count can be short.", "Energies are from the valence-band top, and states are counted down to −12 eV. A shell may have gaps between its marks, so its centre is a mean and needn't be a level. Weight in a distant band can pull a mark far out, and the centre too.", "The shares of the highest filled and the lowest empty state are means over any states that are degenerate with them. Those within 0.3 eV can differ, since a flatter band nearby can outweigh that state.", "The remaining notes are on the crystal's structure and ground state.", "The gap in r²SCAN is typically 20 to 30% too narrow, by our tests."], "caution": "Some of these results are doubtful; see the notes after them.", "structure": {"cell": {"a": 7.457, "c": 12.91}, "sites": [["Mg", "4a", 0.1236, 0.1236, 0], ["Mg", "8b", 0.1018, 0.3564, 0.7563], ["H", "8b", 0.1023, 0.821, 0.3592], ["S", "8b", 0.0023, 0.7494, 0.8726], ["O", "8b", 0.0115, 0.7426, 0.3876], ["O", "8b", 0.1082, 0.1388, 0.3052], ["O", "8b", 0.1108, 0.3579, 0.4413], ["O", "8b", 0.118, 0.6276, 0.8101], ["O", "8b", 0.1243, 0.8666, 0.9336]], "relaxed_in": "r²SCAN", "starting_structure": "a measured one from the Crystallography Open Database"}, "values": {"filled_shells": {"H 1s": {"electrons_per_atom": 0.3, "centre_eV": -4.51, "lower_mark_eV": -5.6, "upper_mark_eV": -3.5}, "S 3p": {"electrons_per_atom": 1.2, "centre_eV": -6.18, "lower_mark_eV": -7.0, "upper_mark_eV": -3.2}, "O 2p": {"electrons_per_atom": 5.1, "centre_eV": -2.66, "lower_mark_eV": -6.7, "upper_mark_eV": -0.4}}, "shares_within_0.3_eV_of_the_valence_band_top_percent": {"O 2p": 99, "the rest": 1}, "shares_within_0.3_eV_of_the_conduction_band_bottom_percent": {"H 1s": 9, "O 2p": 3, "the rest": 87}, "shares_of_the_highest_filled_state_percent": {"O 2p": 99, "the rest": 1}, "shares_of_the_lowest_empty_state_percent": {"H 1s": 9, "O 2p": 2, "the rest": 89}}, "ground_state": {"method": "r²SCAN", "program": "our DFT code", "energy_above_hull_meV_per_atom": 0, "magnetic_order": "none"}, "notes_on_the_results": {"notes": ["The rest of the states lies in shells that aren't named, such as most elements' outer s, or in no orbital, as between the atoms. At the conduction-band bottom it is so large that the named shells are a poor description. Most metals' empty p shells aren't projected on, so their neighbours' counts and shares take in part of that weight.", "The remaining notes are on the crystal's structure and ground state.", "Learned potentials relaxed some other structures of this formula and put them higher, and DFT didn't calculate them, so one may still be lower."]}, "run_times": {"this_property": ["Our DFT code, r²SCAN single point with density of states (68 atoms, 48 k-points, 320-point k-mesh for the density of states): 4.0 min on 16 vCPUs (AMD EPYC)."]}}